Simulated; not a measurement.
{"formula": "Ba2AlTaS6", "space_group": "R-3m", "property": "spin–orbit splittings at the band edges", "method": {"name": "r²SCAN with spin–orbit coupling", "program": "dft", "known_error": "In our tests on 11 semiconductors with no atom heavier than tellurium, r²SCAN's split-off energies were typically 5% under the measured ones (in Carrier and Wei, arXiv:cond-mat/0403409), while its gaps are usually too narrow, and its spin splittings have had only one test against measurement (Sakano et al., arXiv:1205.3005)."}, "notes": ["The bands, and so the gap, were made self-consistent with spin–orbit coupling, with no atom moved.", "The crystal has an inversion, which with time reversal keeps every level twofold, so no band's spins are split."], "values": {"r²SCAN_gap_without_the_coupling_eV": 0.74, "r²SCAN_gap_with_the_coupling_eV": 0.73, "valence_top_at": "Γ", "conduction_bottom_at": "Γ", "valence_spin_splitting_meV": 0, "valence_spin_splitting_coefficient_α_eV_Å": 0, "conduction_spin_splitting_meV": 0, "conduction_spin_splitting_coefficient_α_eV_Å": 0}, "structure": {"cell": {"a": 6.841, "c": 34.133}, "sites": [["Ba", "6c", 0, 0, 0.1237], ["Ba", "6c", 0, 0, 0.2923], ["Al", "3a", 0, 0, 0], ["Al", "3b", 0, 0, 0.5], ["Ta", "6c", 0, 0, 0.414], ["S", "18h", 0.163, 0.837, 0.4579], ["S", "18h", 0.1642, 0.8358, 0.0405]], "relaxed_in": "r²SCAN", "starting_structure": "a calculated one from the Alexandria database"}, "ground_state": {"method": "r²SCAN", "program": "dft", "energy_above_hull_meV_per_atom": 88, "magnetic_order": "none"}, "notes_on_the_results": {"notes": ["Without the coupling, neither edge is a threefold level that lies clear of the other bands, so no split-off energy is given.", "The remaining notes are on the crystal's structure and ground state.", "At its size, the gap in r²SCAN is typically 20 to 40% too narrow, by our tests, and can be under half the real one."]}, "run_times": {"this_property": ["r²SCAN+SOC single point with band energies (20 atoms, 32 k-points, with a search for the band edges over many further k-points): 16 s on 16 vCPUs (AMD EPYC)."]}}